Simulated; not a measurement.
{"formula": "Na3VO4·3H2O", "space_group": "R3", "property": "elastic stiffness", "method": {"name": "r²SCAN, from the stresses under strains of about 1% with the atoms relaxed, at 0 K", "program": "dft", "known_error": "In our tests of r²SCAN on semiconductors and insulators without moments, the bulk modulus was typically 6% from the measured one (167 crystals), and the shear modulus 4%, mostly too high (57)."}, "notes": ["The constants are the independent ones, in Voigt's notation, with x along a and y in the plane of a and b.", "The first three moduli are a polycrystal's, as Hill's means of Reuss's and Voigt's bounds, and they give the sound speeds and the Debye temperature. The hydrostatic bulk modulus is a single crystal's, in the limit of zero pressure. The minimum conductivity is Cahill's estimate of what vibrations alone would carry in the same solid fully disordered, at high temperature, and isn't the crystal's.", "An elastically stable crystal can still have unstable vibrations.", "The remaining notes are on the crystal's structure and ground state.", "In a chromate or an alkali metal's vanadate, the gap in r²SCAN can be too wide, as four were by 15 to 23% in our tests."], "values": {"bulk_modulus_GPa": 46.9, "shear_modulus_GPa": 26.2, "young_modulus_GPa": 66.2, "poisson_ratio": 0.27, "elastically_stable": true, "elastic_constants_GPa": {"C11": 77.4, "C12": 27.1, "C13": 30.0, "C33": 95.8, "C44": 28.4, "C14": 1.9, "C15": 7.9}, "density_g_per_cm3": 2.49, "hydrostatic_bulk_modulus_GPa": 46.6, "bulk_modulus_bounds_GPa": [46.6, 47.2], "shear_modulus_bounds_GPa": [25.0, 27.3], "universal_anisotropy_index": 0.46, "bulk_over_shear_modulus": 1.79, "young_moduli_along_x_y_z_GPa": [59.6, 59.6, 78.6], "linear_compressibilities_along_x_y_z_per_TPa": [8.01, 8.01, 5.42], "longitudinal_sound_speed_km_per_s": 5.73, "transverse_sound_speed_km_per_s": 3.24, "mean_sound_speed_km_per_s": 3.6, "debye_temperature_K": 510, "minimum_lattice_thermal_conductivity_W_per_m_K": 1.5}, "structure": {"cell": {"a": 8.438, "c": 7.711}, "sites": [["Na", "9b", 0.0188, 0.2317, 0], ["V", "3a", 0, 0, 0.5888], ["O", "3a", 0, 0, 0.8089], ["O", "9b", 0.0831, 0.2171, 0.5048], ["O", "9b", 0.1243, 0.6891, 0.8624], ["H", "9b", 0.0145, 0.6748, 0.1863], ["H", "9b", 0.0371, 0.8336, 0.3049]], "relaxed_in": "r²SCAN", "starting_structure": "a calculated one from the Materials Project"}, "ground_state": {"method": "r²SCAN", "program": "dft", "energy_above_hull_meV_per_atom": 0, "magnetic_order": "none"}, "run_times": {"this_property": ["r²SCAN relaxation in a fixed cell for the elastic constants, 5 runs (17 atoms, 128 k-points): from 6 s (2 steps) to 22 s (6 steps) on 16 vCPUs (AMD EPYC), summing to 91 s."]}}